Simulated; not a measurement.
{"title": "A matched pair for the selective deposition of Ru: Ru(tmm)(CO)₃, with Hacac as the inhibitor, on TiN(100) and on SiO₂", "precursor": "Ru(tmm)(CO)₃ [tricarbonyl(trimethylenemethane)ruthenium]", "inhibitor": "Hacac [acetylacetone (enol)]", "co-reactant": "H₂ [hydrogen]", "series": ["Selective deposition: Ru(tmm)(CO)₃ [tricarbonyl(trimethylenemethane)ruthenium], after Hacac [acetylacetone (enol)], on two surfaces. The first is each member in turn, and the second is amorphous SiO₂ with 4.1 OH per nm²", "Selective deposition: each precursor, after Hacac [acetylacetone (enol)], on two surfaces. The first is bare TiN(100), and the second is amorphous SiO₂ with 4.1 OH per nm²", "Selective deposition: Ru(tmm)(CO)₃ [tricarbonyl(trimethylenemethane)ruthenium], after each inhibitor, on two surfaces. The first is bare TiN(100), and the second is amorphous SiO₂ with 4.1 OH per nm²"], "method": "Plane-wave PAW DFT, on periodic slabs. Learned potentials quenched any glass and proposed the poses and paths, and r²SCAN+rVV10 refined the lowest, so it gives the structures, bond lengths and charges. The other functionals' energies are single points on those structures, with hybrids only where the slab has a gap. A lower pose or path may exist, and only a few sorts of first reaction were searched. On a layer those were up to three sorts at what is left of the surface, and one attack on the inhibitor.", "known_errors": "Such calculations failed our test of whether they predict a measured selectivity. A kinetic rule, which we fixed beforehand, turned their energies into a call of growth on one surface, on the other, or with no selectivity. It was right for 22 of 50 published cases (44%), where always saying “no selectivity” is right for 25. Of the 25 selective cases it got 6 and had 3 backwards, and it called 9 of the other 25 selective. Where all the functionals agreed it was right for 19 of 38. On 24 further cases it got 11, as does that same guess. This tests the slabs, the energies and that rule together, and says nothing of any one energy's accuracy. The simpler comparisons of rates that are given here weren't tested themselves, and neither they nor the methods' agreement should be read as a forecast of whether or where a film grows. Each surface is one small, ideal patch, which is taken to stay as it is. A rate is that of the most reactive site that was found, however scarce, so a face with few such sites can seem as reactive as one with many. Steps, grain boundaries, dirt, later reactions, the precursor's decomposition in the gas and the growth of nuclei are left out, so a ratio of first steps' rates isn't a film's selectivity. This method's transition states missed our check against measurements: r²SCAN+rVV10 put 18 of 19, mostly of small molecules on silicon and metals, lower against the gas than experiments do, and was off by 0.38 eV on average (76% of their mean size, or 3.7 decades in a rate at 250 °C), and rev-vdW-DF2 by 0.30 eV (59%). A second check judged r²SCAN+rVV10's mean errors by pass marks that we fixed beforehand. Its measurements are mostly of small molecules, and its desorptions mostly of weakly bound ones, near 200 K. The 55 free-energy barriers to desorption from metals were 22% off, mostly too high, which passes, but is no better than guessing one value for all (rev-vdW-DF2 was 30% off, mostly too low, and misses). Without Au and Ag r²SCAN+rVV10's error is 32%, which would miss. The 31 on bare oxides and graphite were 18% off, which passes (rev-vdW-DF2 was 29% off, and misses). The 20 prefactors of desorption were 1.5 decades off, mostly too high, which only just passes, but is no better than guessing one value for all. The 16 free-energy barriers to a first reaction on metals were 26% off, mostly too low, which misses (rev-vdW-DF2 was 26% off, mostly too low, and misses). The 14 free-energy barriers to a layer's decomposition on metals were 51% off, mostly too high, which misses, and is no better than guessing one value for all (rev-vdW-DF2 was 50% off, and misses). The worst was four times too high, in a perfect layer that left its fragments no free site, and 3 more layers gave no value. The 10 chances that a precursor reacts at a collision were 4.2 decades off, too high in 8, which misses, and is no better than guessing one value for all (rev-vdW-DF2 was 4.0 decades off, too high in 8, and misses). About half of those references are our estimates from the dose that saturates a face, whereas the calculation is for its best site. The 12 chances that H₂ or CH₄ reacts at a collision with a metal were 1.6 decades off, too high in 12, which passes (rev-vdW-DF2 was 1.0 decades off, too high in 10, and passes). The 43 full layers' densities were 27% off, which misses. On metals the outcome was right for 42 of 43 molecules that react on heating, and 18 of 27 that leave whole, which misses. Another 5 of its slowest cases hadn't ended. No rate was checked for a precursor of Mo, Ru or Hf, on a native oxide, or for any precursor on a layer. The SiO₂ slab isn't in its lowest form. The values here count from the slab as it was prepared, unless they say otherwise.", "definitions": "Energies are electronic ones, in eV, with no zero-point term. A binding energy, a top and a reaction energy count from the surface and the molecule apart, and are negative where they lie lower. A reaction's top is its highest saddle, or what stands in for one, and its products may lie higher still. Its barrier is that top above the whole molecule's bound state, as it's given. No barrier was searched between that state and the gas or a path's start, so the desorption barrier is taken as the binding's size. A reaction's values are those of the site where its path was followed, and its product may lie lower at another. A table of the fastest reaction's rates takes each method's own fastest at each temperature. But on a layer each reaction's way in from the gas was followed too, and gives the top where it's the harder step. A layer's loss counts from the intact layer, with any co-reactant apart. It's that of one of the better-held molecules, so a weaker one may go sooner, and the last ones later. A method that has no value for it is given r²SCAN+rVV10's in the fates. Those and the uptakes are a freshly dosed layer's, before any co-reactant. A star marks what is bound to the surface, and ·H a molecule or ligand that has taken up a hydrogen.", "rates": {"about": "Rates are by transition-state theory, from each named method's energies on r²SCAN+rVV10's structures, with a value for each temperature. The spread is the range of the methods' logarithms. rev-vdW-DF2 and optB88-vdW are close kin, so their agreement shows little. Gases are ideal, with their translation, rigid rotation, symmetry number and spin. Calculated vibrations are r²SCAN+rVV10's harmonic ones, of the whole molecule and of the surface's light atoms that it engages. A small imaginary one counts as real, and any under 50 cm⁻¹ is raised to that. Estimated vibrations come from a rule of ours, which turns a gas's rigid motions into soft vibrations and is fitted to calculated ones, so their prefactors are only typical ones. On 919 calculated states, most of them outside that fit, it misses the free energy's thermal part by 12% on average (about 13-fold in a rate at 280 °C), and by far more with bulky ligands, so it's shifted to match a like calculated state where there is one. For a bulky precursor that is bonded or reacting on an insulator's layer, that shift instead comes from fits of ours to how tightly its structure is held, made on about 4,000 calculated states. With each face left out in turn, they miss those states' thermal part by 5% on average (about threefold in a rate at 250 °C). They're less sure in the most crowded states, and at a top that is no saddle. On a conductor's layer the same fits are used, and are less sure, since they were made on insulators. They're corrected there by half of their mean miss on the clean face, for that precursor or else for others. Every site is taken to cover 0.2 nm², to match the calculated one, to ignore its neighbours and to trap each molecule that strikes it while it's empty. Desorption follows from that by detailed balance. “At once” marks a constant over kT/h, about 10¹³ s⁻¹, where this theory fails and no spread is given. A reaction's rate is how fast an unreacted site is converted for good, if that were its only reaction. A product can fall back until its by-product leaves, or until a further step uses it up, which is assumed to take a second. Only the time that a site spends unreacted is counted, so a rate can exceed that step's. A layer's group that leaves as a molecule counts as lost only once it's in the gas. An H atom that splits off an arriving molecule on a metal is assumed not to return. The rate includes the wait for a molecule, so it can't exceed the collisions, and methods that all reach that limit may still differ on the barrier. Tunnelling, other conformers and a weakly bound molecule's free gliding are left out, so the spread isn't the whole error. These are single steps on an ideal face, and not rates of growth.", "celsius": [150, 250, 350], "pressures_Pa": {"precursor": 10, "inhibitor": 100, "co-reactant": 100}}, "surfaces": {"TiN(100)": {"is": "bare TiN(100)", "work_function_eV": {"r²SCAN+rVV10": 2.79}}, "SiO₂": {"is": "amorphous SiO₂ with 4.1 OH per nm²", "note": "This is one patch of 1.5 nm² of one glass, whose sites differ from each other and from other patches'. It has strained small rings, and hollows about 5 Å deep.", "its_form_here": "These are the values of another form of the surface, 0.02 eV below the prepared one in r²SCAN+rVV10, to which it relaxed once a molecule was taken off.", "slab's_band_edges_from_the_vacuum_eV": {"r²SCAN+rVV10": {"highest_filled": -7.92, "lowest_empty": -1.73}, "HSE06-D3(BJ)": {"highest_filled": -8.86, "lowest_empty": -1.55}}}}, "precursor_on_the_clean_surfaces": {"TiN(100)": {"cell": "1.16 nm², 104 atoms before the gas, 3×3 k-points and 540 eV", "whole_molecule": {"held_by": "2 bonds between its C and the face's Ti and 3 bonds between its O and the face's Ti", "shortest_distances_Å": {"its C to the face's Ti": 2.13, "its O to the face's Ti": 2.13}, "its_most_stretched_bond": "C–O, by 8%", "bader_charge_of_the_bound_molecule_e": -1.15, "binding_energy_eV": {"r²SCAN+rVV10": -1.53, "rev-vdW-DF2": -1.04, "optB88-vdW": -1.26, "spread": "0.49 eV (32%)"}, "vibrations": "calculated", "desorption": {"log10_prefactor_per_second_at_250_C": 19.3, "log10_rate_constant_per_second": {"r²SCAN+rVV10": [1.7, 7.4], "rev-vdW-DF2": [7.6, 9.9, 11.4], "optB88-vdW": [5.0, 7.8, 9.6]}}}, "fastest_reaction_by_r²SCAN+rVV10_at_250_C": {"equation": "Ru(tmm)(CO)₃ → Ru(tmm)(CO)₂* + CO*", "doubts": ["Some of these results are doubtful; see the notes after them."], "sort": "scission of its Ru–CO bond", "lengths_at_its_top_Å": {"Ru–C, parting": 2.74}, "bader_charge_of_the_gas's_atoms_at_its_end_e": -1.15, "reaction_energy_eV": {"r²SCAN+rVV10": -1.75, "rev-vdW-DF2": -1.32, "optB88-vdW": -1.57, "spread": "0.43 eV (25%)"}, "vibrations": "calculated", "log10_prefactor_per_second_at_250_C": 13.1, "notes_on_the_results": {"doubts": ["By r²SCAN+rVV10 at 250 °C its product mostly falls back, so its rate rests on the assumed further step, and would be higher if that is quicker, as when its parts move apart on the metal or one of them desorbs.", "Its reaction energy is that of a lower form of the product, to which no way was calculated."]}}, "other_reactions": [{"equation": "Ru(tmm)(CO)₃ → RuC₇H₆O₃*, with new covalent bonds", "r²SCAN+rVV10": {"reaction_energy_eV": -1.32}, "notes_on_the_results": {"doubts": ["At 250 °C its product mostly falls back."]}}, {"equation": "Ru(tmm)(CO)₃ → C₇H₅O₃Ru* + H*, by C–H scission, with the H going to the face's N", "r²SCAN+rVV10": {"reaction_energy_eV": 0.11}, "notes_on_the_results": {"doubts": ["At 250 °C its product mostly falls back."]}}]}, "SiO₂": {"whole_molecule": {"held_by": "1 hydrogen bond between its O and the face's H", "shortest_distances_Å": {"its O to the face's H": 2.04}, "bader_charge_of_the_bound_molecule_e": 0.04, "binding_energy_eV": {"r²SCAN+rVV10": -0.86, "rev-vdW-DF2": -0.73, "optB88-vdW": -1.06, "HSE06-D3(BJ)": -0.93, "ωB97M-V": -0.89, "spread": "0.33 eV (38%)"}, "vibrations": "calculated", "desorption": {"log10_prefactor_per_second_at_250_C": 17.6, "log10_rate_constant_per_second": {"r²SCAN+rVV10": [8.8, 10.5, 11.6], "rev-vdW-DF2": [10.3, 11.7, 12.7], "optB88-vdW": [6.3, 8.5, 9.9], "HSE06-D3(BJ)": [7.9, 9.8, 11.0], "ωB97M-V": [8.4, 10.2, 11.4], "spread": [4.0, 3.2, 2.8]}}}, "fastest_reaction_by_r²SCAN+rVV10_at_250_C": {"equation": "O–H* + Ru(tmm)(CO)₃ → O–Ru(CO)₃(tmm·H)*", "doubts": ["Some of these results are doubtful; see the notes after them."], "sort": "addition of the face's O–H to its tmm ligand and its Ru", "lengths_at_its_top_Å": {"O–H, parting": 1.51, "H–C, forming": 1.3, "Ru–O, forming": 3.41}, "bader_charge_of_the_gas's_atoms_at_its_end_e": 0.73, "reaction_energy_eV": {"r²SCAN+rVV10": -1.23, "rev-vdW-DF2": -1.05, "optB88-vdW": -1.39, "HSE06-D3(BJ)": -1.19, "ωB97M-V": -1.33, "spread": "0.34 eV (28%)"}, "vibrations": "calculated", "log10_prefactor_per_second_at_250_C": 12.0, "notes_on_the_results": {"doubts": ["By r²SCAN+rVV10 at 250 °C its product mostly falls back, so its rate rests on the assumed further step, and would be higher if that is quicker.", "Its reaction energy is that of a lower form of the product, to which no way was calculated."]}}, "other_reactions": [{"equation": "Ru(tmm)(CO)₃ → Ru(tmm)(CO)₂* + CO", "doubts": ["Some of these results are doubtful; see the notes after them."], "r²SCAN+rVV10": {"reaction_energy_with_the_by_product_in_the_gas_eV": 0.93}, "notes_on_the_results": {"doubts": ["Its saddle is very loose, or another motion's."]}}]}}, "inhibitor_on_the_clean_surfaces": {"TiN(100)": {"cell": "1.16 nm², 104 atoms before the gas, 3×3 k-points and 540 eV", "whole_molecule": {"held_by": "2 bonds between its O and the face's Ti and 1 bond between its C and the face's Ti", "shortest_distances_Å": {"its O to the face's Ti": 1.99, "its C to the face's Ti": 2.27}, "its_most_stretched_bond": "C–O, by 14%", "bader_charge_of_the_bound_molecule_e": -1.17, "binding_energy_eV": {"r²SCAN+rVV10": -2.19, "rev-vdW-DF2": -1.7, "optB88-vdW": -1.95, "spread": "0.49 eV (22%)"}, "vibrations": "calculated", "desorption": {"log10_prefactor_per_second_at_250_C": 19.9, "log10_rate_constant_per_second": {"r²SCAN+rVV10": [-0.6, 2.7], "rev-vdW-DF2": [0.3, 4.1, 6.6], "optB88-vdW": [-2.6, 1.8, 4.7]}}}, "fastest_reaction_by_r²SCAN+rVV10_at_250_C": {"equation": "Hacac → acac* + H*, by O–H scission, with the H going to the face's N", "doubts": ["Some of these results are doubtful; see the notes after them."], "sort": "scission of its O–H bond at the face's N", "lengths_at_its_top_Å": {"O–H, parting": 1.14, "H–N, forming": 1.37}, "bader_charge_of_the_gas's_atoms_at_its_end_e": -0.5, "vibrations": "calculated", "log10_prefactor_per_second_at_250_C": 14.4, "notes_on_the_results": {"doubts": ["By r²SCAN+rVV10 at 250 °C its H could return within a second, so its rate holds only if that H is carried off."]}}, "other_reactions": [{"equation": "Hacac → C₅H₇O₂* + H*, by C–H scission, with the H going to the face's N", "notes_on_the_results": {"doubts": ["At 250 °C its product mostly falls back."]}}]}, "SiO₂": {"whole_molecule": {"held_by": "1 hydrogen bond between its O and the face's H", "shortest_distances_Å": {"its O to the face's H": 1.67}, "bader_charge_of_the_bound_molecule_e": 0.05, "binding_energy_eV": {"r²SCAN+rVV10": -1.15, "rev-vdW-DF2": -1.07, "optB88-vdW": -1.32, "HSE06-D3(BJ)": -1.18, "ωB97M-V": -1.15, "spread": "0.25 eV (22%)"}, "vibrations": "calculated", "desorption": {"log10_prefactor_per_second_at_250_C": 18.1, "log10_rate_constant_per_second": {"r²SCAN+rVV10": [5.5, 7.9, 9.5], "rev-vdW-DF2": [6.5, 8.7, 10.2], "optB88-vdW": [3.5, 6.3, 8.2], "HSE06-D3(BJ)": [7.6, 9.3], "ωB97M-V": [5.5, 7.9, 9.6]}}}, "fastest_reaction_by_r²SCAN+rVV10_at_250_C": {"equation": "OH* + Hacac → acac* + H₂O", "doubts": ["Some of these results are doubtful; see the notes after them."], "sort": "condensation of its O–H with the face's O–H group", "lengths_at_its_top_Å": {"O–H, parting": 1.37, "Si–O, parting": 1.82, "H–O, forming": 1.07, "Si–O, forming": 1.77}, "desorption_barrier_of_the_by_product_eV": {"r²SCAN+rVV10": 0.53, "rev-vdW-DF2": 0.36, "optB88-vdW": 0.45, "HSE06-D3(BJ)": 0.33, "ωB97M-V": 0.49, "spread": "0.20 eV (38%)"}, "vibrations": "calculated", "log10_prefactor_per_second_at_250_C": 11.8, "notes_on_the_results": {"doubts": ["A stretch of its way has no located saddle, and a higher one may lie there."]}}, "other_reactions": [{"equation": "Hacac → acac* + H*, by O–H scission, opening one of the face's Si–O bonds", "notes_on_the_results": {"doubts": ["At 250 °C its product mostly falls back."]}}]}}, "inhibitor_layers": {"TiN(100)": {"form": "a layer of C₅H₇O₂ from Hacac, held by O–Ti bonds (Hacac → C₅H₇O₂* + ½ H₂)", "doubts": ["Some of these results are doubtful; see the notes after them."], "molecules_in_the_cell": 6, "molecules_per_nm2": 3.4, "height_Å": 5.0, "bonds_to_the_face": {"O–Ti": {"for_each_molecule": 2.0, "mean_Å": 1.98}}, "share_of_the_face_hidden_from_above": 0.95, "widest_opening_from_above_Å": 0.7, "widest_opening_with_one_missing_Å": 2.2, "energy_of_adding_the_first_eV": {"r²SCAN+rVV10": -2.22, "rev-vdW-DF2": -1.87, "optB88-vdW": -2.12, "spread": "0.35 eV (16%)"}, "loss_by_H₂": {"equation": "C₅H₇O₂* + H₂ → Hacac + H*", "note": "In r²SCAN+rVV10 its top is crossed far faster than this, and the rate is set by the escape of what leaves.", "reaction_energy_with_the_by_product_adsorbed_eV": {"r²SCAN+rVV10": 0.97, "rev-vdW-DF2": 1.17, "optB88-vdW": 1.17, "spread": "0.20 eV (21%)"}, "reaction_energy_with_the_by_product_in_the_gas_eV": {"r²SCAN+rVV10": 2.23, "rev-vdW-DF2": 1.91, "optB88-vdW": 2.25, "spread": "0.34 eV (15%)"}, "vibrations": "calculated", "log10_rate_per_molecule_per_second": {"r²SCAN+rVV10": [-16.7, -11.6, -8.1], "rev-vdW-DF2": [-12.9, -9.2, -7.2], "optB88-vdW": [-16.9, -11.8, -8.3], "spread": [4.0, 2.6, 1.1]}}, "notes_on_the_results": {"doubts": ["The program warned of the cell with 3 molecules (density in vacuum).", "The program warned of the cell with 4 molecules (density in vacuum).", "The program warned of the cell with 5 molecules (density in vacuum).", "The program warned of the cell with 7 molecules (density in vacuum).", "The program warned of the layer with a hole (density in vacuum)."]}}, "SiO₂": {"doubts": ["Some of these results are doubtful; see the notes after them."], "molecules_in_the_cell": 1, "molecules_per_nm2": 0.7, "height_Å": 4.3, "bonds_to_the_face": {"O–Si": {"for_each_molecule": 2.0, "mean_Å": 1.82}}, "hydrogen_bonds": {"the face's O–H to its O": {"for_each_molecule": 1.0, "mean_Å": 1.97}}, "share_of_the_face_hidden_from_above": 0.24, "widest_opening_from_above_Å": 8.0, "face's_protons_left_in_the_cell": {"O–H": 7}, "energy_of_adding_the_first_eV": {"r²SCAN+rVV10": -1.19, "rev-vdW-DF2": -1.0, "optB88-vdW": -1.19, "HSE06-D3(BJ)": -1.16, "ωB97M-V": -1.25, "spread": "0.25 eV (21%)"}, "notes_on_the_results": {"doubts": ["By r²SCAN+rVV10 this form wouldn't be taken up in 100 s at 100 Pa and then stay for a second, between 100 and 300 °C, so the layer may not form.", "The layer that we call full hides 24% of the face, not counting the face's own groups, and has an opening 8.0 Å wide. One more molecule can be added, and only our criterion on its energy stops the layer there."]}}}, "precursor_on_a_full_layer": {"TiN(100)": {"cell": "1.78 nm², with 244 atoms in the slab and its layer, 2×2 k-points and a cutoff of 540 eV", "not_searched": ["The clean face's reaction Ru(tmm)(CO)₃ → C₇H₅O₃Ru* + H*, by C–H scission, with the H going to the face's N wasn't searched here.", "The clean face's reaction Ru(tmm)(CO)₃ → RuC₇H₆O₃*, with new covalent bonds wasn't searched here."], "whole_molecule": {"held_by": "no bond or hydrogen bond, going by distances", "shortest_distances_Å": {"its H to an inhibitor's H": 2.29}, "height_of_its_Ru_above_the_undisturbed_layer's_highest_heavy_atom_Å": 3.6, "bader_charge_of_the_bound_molecule_e": -0.02, "binding_energy_eV": {"r²SCAN+rVV10": -0.46, "rev-vdW-DF2": -0.38, "optB88-vdW": -0.58, "spread": "0.20 eV (43%)"}, "vibrations": "estimated", "desorption": {"log10_rate_constant_per_second": {"r²SCAN+rVV10": ["at once", "at once", "at once"], "rev-vdW-DF2": ["at once", "at once", "at once"], "optB88-vdW": [11.9, 13.0, "at once"]}}}}, "SiO₂": "It wasn't calculated, since this layer isn't shown to stay at any of these temperatures, by any of the methods."}, "precursor_on_a_layer_with_one_molecule_missing": {"TiN(100)": {"cell": "1.78 nm², with 230 atoms in the slab and its layer, 2×2 k-points and a cutoff of 540 eV", "not_searched": ["The clean face's reaction Ru(tmm)(CO)₃ → C₇H₅O₃Ru* + H*, by C–H scission, with the H going to the face's N wasn't searched here.", "The clean face's reaction Ru(tmm)(CO)₃ → RuC₇H₆O₃*, with new covalent bonds wasn't searched here.", "The products of scission of its Ru–CO bond didn't keep their bonds as DFT relaxed them."], "whole_molecule": {"held_by": "no bond or hydrogen bond, going by distances", "shortest_distances_Å": {"its H to an inhibitor's H": 2.23}, "height_of_its_Ru_above_the_undisturbed_layer's_highest_heavy_atom_Å": 3.5, "bader_charge_of_the_bound_molecule_e": -0.01, "binding_energy_eV": {"r²SCAN+rVV10": -0.39, "rev-vdW-DF2": -0.32, "optB88-vdW": -0.5, "spread": "0.18 eV (46%)"}, "vibrations": "estimated", "desorption": {"log10_rate_constant_per_second": {"r²SCAN+rVV10": ["at once", "at once", "at once"], "rev-vdW-DF2": ["at once", "at once", "at once"], "optB88-vdW": [12.9, "at once", "at once"]}}}}, "SiO₂": "It wasn't calculated, since this layer isn't shown to stay at any of these temperatures, by any of the methods."}, "comparison": {"about": "These are calculated steps on ideal slabs, and no forecast of whether or where a film grows, even where the methods agree. A rule that we built on such steps called 22 of 50 published cases of selective deposition rightly (44%), where always saying “no selectivity” gets 25. What follows comes from the same states as the rates above. The precursor's uptake is how often an empty site gains it for at least a second. Where the bound molecule stays that long, every collision is assumed to count, less any that a calculated saddle before that state turns back. Otherwise it's the collisions times the chance of its likeliest reaction that leaves its central atom there. It has a range where a product can fall back or carry that atom off, or where the whole molecule, if it ignored its neighbours, would fill most sites but leaves within a second, as the further step that uses that state up takes a second or no time. Where r²SCAN+rVV10 has a by-product leave within that second, its calculated exit is the further step, and gives no range. By our own criterion the inhibitor stays where a lone molecule takes the layer's form within 100 s at 100 Pa, and then can't return to the gas within a second. A form that loses an H to a metal, or an acidic one to a bare metallic nitride's N or a metal's adsorbed O (whose hop to the metal is assumed), stays instead unless it's over 0.2 eV uphill in free energy, with that H adsorbed or gone as H₂ at 0.1 Pa, and always where we lack the H's energy. The layer is then taken to be complete, unless heat removes one of its molecules, or takes one over the top of a scission on a metal (other than a β hydrogen's), within a second, which may only thin it, and the precursor then has no rate. Nor has it where a form that wouldn't last crosses such a top, or loses one of two fragments other than H, sooner than it returns to the gas. Otherwise, where no form stays the surface is taken to be clean, though a few molecules may still break there, and where only another form does, whose layer wasn't calculated, the precursor has no rate. A layer is full by our own cut-off on what a further molecule gains, and a missing molecule's site is as it was before the inhibitor came. Further bonds, cross-links and reactions of a molecule's leftover ligands are left out, and only a few sorts of loss were searched. A form that has given off a by-product is assumed not to return, though on a hydroxylated oxide it might, by taking a neighbouring OH's proton.", "the_inhibitor's_fate": {"TiN(100)": {"note": "These leave out its decomposition, which has no calculated rate.", "r²SCAN+rVV10": ["stays unless it decomposes", "stays unless it decomposes", "stays unless it decomposes"], "rev-vdW-DF2": ["stays unless it decomposes", "stays unless it decomposes", "stays unless it decomposes"], "optB88-vdW": ["stays unless it decomposes", "stays unless it decomposes", "stays unless it decomposes"]}, "SiO₂": {"r²SCAN+rVV10": ["reacts too slowly to stay", "doesn't stay", "doesn't stay"], "rev-vdW-DF2": ["reacts too slowly to stay", "doesn't stay", "doesn't stay"], "optB88-vdW": ["reacts too slowly to stay", "doesn't stay", "doesn't stay"], "HSE06-D3(BJ)": ["reacts too slowly to stay", "doesn't stay", "doesn't stay"], "ωB97M-V": ["reacts too slowly to stay", "reacts too slowly to stay", "doesn't stay"]}}, "log10_of_the_precursor's_uptake_on_TiN(100)_over_that_on_SiO₂": {"without the inhibitor": {"r²SCAN+rVV10": [7.6, "6.8 to 8.0", "3.2 to 9.5"], "rev-vdW-DF2": ["5.3 to 7.1", "2.6 to 7.3", "0.3 to 8.0"], "optB88-vdW": [4.2, "1.8 to 5.7", "-0.4 to 6.8"], "spread": [3.4, 5.0, 3.6]}}, "at_250_C": {"the inhibitor": "By r²SCAN+rVV10, on TiN(100) the inhibitor stays unless it decomposes, and on SiO₂ it doesn't stay. On TiN(100) the layer's form lasts only if the H that it loses is carried off. On TiN(100) no rate is given for the layer's loss by heat. On SiO₂ the inhibitor would react in about 10^3.6 s, so a longer dose or a slightly lower barrier would leave some of it.", "without the inhibitor": "By r²SCAN+rVV10, on TiN(100) the precursor is taken up by reacting (Ru(tmm)(CO)₃ → Ru(tmm)(CO)₂* + CO*), at about 10^3 s⁻¹, or at about 10^4 s⁻¹ if the product of another path (Ru(tmm)(CO)₃ → RuC₇H₆O₃*, with new covalent bonds), which can fall back, is used up at once. On SiO₂ the precursor is taken up by reacting (O–H* + Ru(tmm)(CO)₃ → O–Ru(CO)₃(tmm·H)*), at about 10^-4 s⁻¹. Its calculated uptake is at least tenfold faster on TiN(100) by all 3 methods."}}, "run_times": {"about": "Measured hours of all the calculations that this pair draws on, most of which other records share. A card is a GPU.", "programs": ["dft", "dft", "PET-MAD-S 1.6.0", "simple-dftd3 1.7"], "r²SCAN+rVV10": {"core_hours": 1675.42}, "rev-vdW-DF2": {"core_hours": 136.49}, "optB88-vdW": {"core_hours": 154.43}, "HSE06-D3(BJ)": {"core_hours": 1.41, "card_hours": 0.1}, "ωB97M-V": {"core_hours": 5.08, "card_hours": 0.23}, "searches, and other runs": {"core_hours": 679.23, "card_hours": 0.27}}}